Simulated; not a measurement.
{"formula": "BaLa2In2S7", "space_group": "Pbam", "property": "relaxed structure and ground state", "method": {"name": "vdW-DF-cx", "program": "VASP 6.6.1", "in_general": "The crystal is relaxed with density functional theory in VASP, a plane-wave PAW code, using vdW-DF-cx, a nonlocal van der Waals functional, with spin. DFT starts from a learned potential's guess (PET-MAD or PET-OMat) where that lies near the starting structure, and from the starting structure too where the guess goes far. A few collinear magnetic orders are tried wherever a moment survives, and the relaxation keeps the starting symmetry unless such an order lowers it. All this is at 0 K, for perfectly ordered crystals, without zero-point energy, spin–orbit coupling or a Hubbard U. VASP gives the energies, forces and stresses, and our own optimiser moves the atoms and the cell, with the stress corrected for the finite cutoff."}, "values": {"volume_Å3_per_atom": 23.88, "density_g_per_cm3": 5.04, "formation_energy_eV_per_atom": -1.653, "band_gap_eV": 1.17, "least_direct_gap_eV": 1.17, "magnetic_order": "none"}, "structure": {"cell": {"a": 11.507, "b": 12.286, "c": 4.055}, "sites": [["Ba", "2a", 0, 0, 0], ["La", "4g", 0.1208, 0.3558, 0], ["In", "4h", 0.2092, 0.6229, 0.5], ["S", "2d", 0, 0.5, 0.5], ["S", "4g", 0.1387, 0.7198, 0], ["S", "4h", 0.0817, 0.1945, 0.5], ["S", "4h", 0.2113, 0.9354, 0.5]], "relaxed_in": "vdW-DF-cx", "starting_structure": "a calculated one from the Open Quantum Materials Database", "before_relaxation": {"space_group": "Pbam", "cell": {"a": 11.69, "b": 12.489, "c": 4.09}, "sites": [["Ba", "2a", 0, 0, 0], ["La", "4g", 0.1188, 0.3562, 0], ["In", "4h", 0.2098, 0.622, 0.5], ["S", "2d", 0, 0.5, 0.5], ["S", "4g", 0.1402, 0.7166, 0], ["S", "4h", 0.0841, 0.1959, 0.5], ["S", "4h", 0.2139, 0.9366, 0.5]]}}, "notes_on_the_results": {"notes": ["Relaxed BaLa₂In₂S₇: space group Pbam, 24 atoms in the primitive cell, 23.88 Å³ per atom, 5.04 g/cm³", "Neighbours: Ba has 10 S (4 at 3.26, 4 at 3.27 and 2 at 3.79 Å). La has 8 S at 2.87 to 3.23 Å. In has 5 S at 2.48 to 2.84 Å. S1 has 2 In at 2.84 Å and 4 La at 3.03 Å. S2 has 2 In at 2.49 Å (109° apart), 2 La at 3.13 and 3.23 Å and 1 Ba at 3.79 Å. S3 and S4 have 1 In at 2.48 to 2.56 Å, 2 La at 2.87 to 2.97 Å and 2 Ba at 3.26 to 3.27 Å. The shortest La–In distance is 3.99 Å.", "Formation energy: −1.653 eV per atom, from bcc Ba (space group Im-3m), double hcp La (space group P6_3/mmc), tetragonal In (space group I4/mmm) and orthorhombic S₈ (space group Fddd).", "Magnetism: no moments survive from a start with parallel spins.", "Band gap (vdW-DF-cx): 1.17 eV, direct, at Γ."]}, "run_times": {"this_calculation": ["The learned potential PET-MAD, first guess at the structure, which DFT may not use (24 atoms): 12 s on 4 vCPUs (AMD EPYC).", "VASP, vdW-DF-cx single point, 2 runs (24 atoms): 4.5 min (12 k-points, spin-polarised, light settings) and 7.6 min (40 k-points) on 32 vCPUs (AMD EPYC).", "The learned potential PET-OMat, finite-difference Hessian to precondition DFT's relaxation (24 atoms): 9 s on 4 vCPUs (Intel Xeon).", "VASP, vdW-DF-cx relaxation (24 atoms, 12 k-points, 4 steps): 9.2 min on 32 vCPUs (AMD EPYC).", "VASP, vdW-DF-cx single point with band energies (24 atoms, 20 k-points, bands at 58 k-points): 14 min on 32 vCPUs (AMD EPYC).", "Together these used 19 vCPU-hours."]}}